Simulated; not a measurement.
{"formula": "V8W", "space_group": "I4/mmm", "property": "relaxed structure and formation energy", "method": {"name": "r²SCAN", "program": "dft", "known_error": "On magnetic metals in our tests, it missed measured formation enthalpies by 0.08 eV per atom and volumes by 2% on average. Its competing phases and elements may have used one too. Put on one zero, their energies agreed within 0.13 meV per atom in nine of ten, but about one magnetic run in fifty ended in another state."}, "notes": ["A learned potential took the relaxation's first steps, and DFT finished it. No distortion of lower symmetry was looked for, except any that an order of spins or orbitals brings, so the crystal may be unstable against one.", "The values with spin–orbit coupling rest on a further run, with no atom moved and the spins started along c. All the others leave it out.", "The hull is built from a list of measured and predicted phases of these elements, in the same method. Most of those were relaxed by a learned potential and then loosely by DFT, which in a few left the potential's cell as it was.", "In our tests the cohesive energies of 22 transition metals missed by 0.4 eV per atom on average, and a compound carries its elements' errors in proportion.", "The states at the Fermi level are averaged over about 0.1 eV.", "A label such as V1 counts that element's sites, in the structure's order.", "The formation energy is relative to bcc V and bcc W.", "Our list of phases has no other structure of this formula, so none was compared."], "caution": "Some of these results are doubtful; see the notes after them.", "structure": {"cell": {"a": 9.038, "c": 3.015}, "sites": [["V", "8h", 0.3315, 0.3315, 0], ["V", "8i", 0.3356, 0, 0], ["W", "2a", 0, 0, 0]], "relaxed_in": "r²SCAN", "before_relaxation": {"source": "a calculated one from the Alexandria database", "space_group": "I4/mmm", "cell": {"a": 9.05, "c": 3.029}, "sites": [["V", "8h", 0.3309, 0.3309, 0], ["V", "8i", 0.3371, 0, 0], ["W", "2a", 0, 0, 0]]}}, "values": {"formation_energy_eV_per_atom": -0.021, "energy_above_hull_meV_per_atom": 8, "cohesive_energy_eV_per_atom": 5.06, "band_gap_eV": 0.0, "states_at_fermi_level_per_eV_per_atom": 1.31, "unenhanced_sommerfeld_coefficient_mJ_per_K2_per_mol_of_atoms": 3.09, "density_g_per_cm3": 7.98, "volume_Å3_per_atom": 13.68, "magnetic_order": "antiferromagnetic", "kind_of_order_is_decided_in_this_method": false, "net_moment_μB_per_formula_unit": 0.0, "formation_energy_with_spin_orbit_eV_per_atom": -0.019, "band_gap_with_spin_orbit_eV": 0.0, "states_at_fermi_level_with_spin_orbit_per_eV_per_atom": 1.32, "dimensions_of_bonding": 3, "is_polar": false, "nearest_neighbours_Å": {"V–V": 2.57, "V–W": 2.63}, "neighbours": {"V1": "12 V (6 at 2.57 to 2.62 and 6 at 3.00 to 3.05 Å) and 2 W at 2.63 Å", "V2": "13 V (8 at 2.59 to 2.62 and 5 at 2.97 to 3.01 Å) and 1 W at 3.03 Å", "W": "12 V (8 at 2.63 and 4 at 3.03 Å) and 2 W at 3.01 Å"}, "lowest_mixture_of_other_formulas": [{"formula": "V9W", "space_group": "P2_1/m", "share_of_atoms": 0.952, "formation_energy_eV_per_atom": -0.027, "structure_is_by_analogy": true}, {"formula": "V2W", "space_group": "P-3m1", "share_of_atoms": 0.048, "formation_energy_eV_per_atom": -0.06, "structure_is_from": "Alexandria"}], "energy_above_that_mixture_meV_per_atom": 8}, "notes_on_the_results": {"notes": ["The relaxed crystal is itself among the listed phases, one from Alexandria.", "The magnetic order is undecided, since the lowest states are too close to rank with confidence. DFT often gives a metal weak moments that the real one lacks, so this one's may not be real.", "In its magnetic order, a distortion strains the crystal by up to 0.8%, which is averaged out in the structure that is given."]}, "run_times": {"relaxation_and_ground_state": ["The learned potential PET-OMat, first guess at the structure, which DFT may not use (9 atoms): 9 s on 4 vCPUs (AMD EPYC).", "r²SCAN single point, 23 runs: from 8 s (9 atoms, 81 k-points, spin-polarised) to 47 s (9 atoms, 375 k-points, spin-polarised, light settings) on 4 vCPUs (AMD EPYC), summing to 12 min.", "r²SCAN single point, 14 runs (spin-polarised): from 10 s (9 atoms, 375 k-points, light settings) to 2.5 min (18 atoms, 384 k-points) on 16 vCPUs (AMD EPYC), summing to 6.9 min.", "r²SCAN relaxation, 6 runs (spin-polarised): from 12 s (9 atoms, 375 k-points, 5 steps) to 2.2 min (18 atoms, 144 k-points, 8 steps) on 16 vCPUs (AMD EPYC), summing to 5.2 min.", "r²SCAN single point with band energies (18 atoms, 384 k-points, bands at 266 k-points, spin-polarised): 2.7 min on 16 vCPUs (AMD EPYC).", "r²SCAN single point with density of states (18 atoms, 75 k-points, 600-point k-mesh for the density of states, spin-polarised): 51 s on 16 vCPUs (AMD EPYC).", "r²SCAN+SOC single point with density of states (18 atoms, 75 k-points, 600-point k-mesh for the density of states): 12 min on 16 vCPUs (AMD EPYC).", "Together these used 8.3 vCPU-hours."]}}